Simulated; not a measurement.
{"formula": "Be2C", "space_group": "Fm-3m", "property": "Bader charges", "method": {"name": "r²SCAN, with Bader's analysis of the density", "program": "our DFT code", "known_error": "In our tests on over 100 crystals, our DFT code's and VASP's mean charges of an element differed by 0.01 e in the median, and by about 0.3 e at most, in perchlorates, where our DFT code's match a calculation with all the electrons."}, "notes": ["A Bader charge is not an oxidation state: in a salt it's usually smaller, and in an alloy it also counts how the atoms share the space.", "Our own script averages the atoms' charges, and gives any maximum of the density on a bond between two like atoms of a non-metal or metalloid to those atoms.", "The remaining notes are on the crystal's structure and ground state.", "The gap in r²SCAN is typically 20 to 30% too narrow, by our tests."], "values": {"mean_charges_e": {"Be": 1.68, "C": -3.35}, "mean_basin_volumes_Å3": {"Be": 1.5, "C": 17.1}}, "structure": {"cell": {"a": 4.321}, "sites": [["Be", "8c", 0.25, 0.25, 0.25], ["C", "4a", 0, 0, 0]], "relaxed_in": "r²SCAN", "starting_structure": "a measured one from the Crystallography Open Database"}, "ground_state": {"method": "r²SCAN", "program": "our DFT code", "energy_above_hull_meV_per_atom": 0, "magnetic_order": "none"}, "run_times": {"this_property": ["Our DFT code, r²SCAN single point with Bader charges (3 atoms, 12×12×12 k-mesh): 1 s on 4 vCPUs (AMD EPYC)."]}}